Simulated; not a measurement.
{"formula": "CrF3", "space_group": "P4/mbm", "property": "effective masses", "method": {"name": "r²SCAN+U without spin–orbit coupling or phonons, as the bare bands' conductivity masses, averaged over each edge's carriers at 300 K", "program": "The DFT code and BoltzTraP2 26.3.1"}, "notes": ["A carrier's mass is the harmonic mean over directions.", "The distance to the next band is the least at one k-point, among the states within 0.1 eV of the edge.", "The moments are held in their order, which a real crystal may have lost at 300 K. Another order, even of nearly the same energy, can halve or double a heavy mass.", "These masses can depend strongly on the U, and with the same U two codes differed by a quarter in one of our tests. Real carriers in such a crystal may hop as small polarons, which are left out.", "The remaining notes are on the crystal's structure and ground state.", "In our tests on five chlorides and bromides, the gap in r²SCAN with a U was up to 1.5 eV too narrow. We have tested no fluoride, whose gap may be several eV too narrow.", "r²SCAN+U can choose the wrong magnetic order, or give one to a crystal that really has none."], "caution": "Some of these results are doubtful; see the notes after them.", "values": {"electron_mass_mₑ": 1.3, "electron_masses_by_direction_mₑ": {"in the ab plane": 1.3, "along c": 1.4}, "electron_density_of_states_mass_mₑ": 5.9, "effective_density_of_conduction_states_at_300_K_per_cm3": 3.6e+20, "distance_to_the_next_conduction_band_of_its_spin_eV": 0.0, "hole_mass_mₑ": 5.4, "hole_masses_by_direction_mₑ": {"in the ab plane": 7.4, "along c": 3.5}, "hole_density_of_states_mass_mₑ": 17, "effective_density_of_valence_states_at_300_K_per_cm3": 1.7e+21, "distance_to_the_next_valence_band_of_its_spin_eV": 0.0}, "structure": {"cell": {"a": 5.25, "c": 3.806}, "sites": [["Cr", "2a", 0, 0, 0], ["F", "2b", 0, 0, 0.5], ["F", "4g", 0.1914, 0.6914, 0]], "relaxed_in": "r²SCAN+U (U = 1 eV on Cr)", "starting_structure": "a guess, made by putting other elements into another crystal's structure, and relaxing or resizing it with learned potentials"}, "ground_state": {"method": "r²SCAN+U", "program": "dft", "energy_above_hull_meV_per_atom": 22, "magnetic_order": "antiferromagnetic"}, "notes_on_the_results": {"notes": ["Two bands of one spin meet at the valence top, to within 5 meV.", "The magnetic cell is twice as large as the crystal's primitive cell. That folds the bands, so the next band can be the same one, brought from another wavevector.", "The remaining notes are on the crystal's structure and ground state.", "The crystal lies 22 meV per atom above another structure of this formula, a measured one (COD 2102652) in space group R-3c."], "on_the_method": {"known_error": "We have no test on magnets or on bands as narrow as its holes', whose masses depend strongly on the functional and the U, and whose real carriers often hop as small polarons."}}, "run_times": {"this_property": ["r²SCAN+U single point with band energies, 6 runs (16 atoms, 245 k-points, spin-polarised): from 10 s (bands at 39 k-points) to 25 s (bands at 320 k-points) on 16 vCPUs (AMD EPYC), summing to 1.8 min.", "BoltzTraP2, band interpolation and Boltzmann transport (16 atoms, 20 bands, 534 irreducible k-points): 32 s on 4 vCPUs (AMD EPYC).", "Together these used 31 vCPU-minutes."]}}